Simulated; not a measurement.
{"fragment": "SiBr3CH3", "formula": "SiCH3Br3", "face": "W(110)", "about": "Part of a network of reactions for the thermal atomic layer deposition of W on itself. The slab was cut from the crystal at rev-vdW-DF2's lattice (a = 3.172 Å), and is 6.7 Å thick, with its lowest 50% of atoms held. In rev-vdW-DF2's tests of this slab with Cl, CO and an adatom, a finer k-mesh than the energies' moved an energy of adsorption by up to 0.04 eV (2.1%), a wider cell (where the site was the same) by 0.010 eV (0.5%), and more held layers by 0.02 eV (0.8%), where the percentages are of those energies' mean size.", "method": "Plane-wave PAW DFT. rev-vdW-DF2 made the structures and vibrations, from starts that learned potentials proposed, and r²SCAN+rVV10, optB88-vdW and RPBE are single points on those structures. optB88-vdW is close kin to rev-vdW-DF2, so their agreement shows little, and RPBE has no dispersion, so it binds large fragments too weakly. A star marks what is adsorbed. Each fragment is alone in its cell on a clean face, where a film that grows is crowded and rough. Energies are electronic, with no zero-point energy unless they say so. The slab is W64, with its lowest 32 atoms held, in a cell of 1.14 nm² by 25 Å, with a dipole correction. Its k-mesh is 3×3 for structures and 3×3 for energies, which are extrapolated from a Gaussian smearing of 0.2 eV. Each energy had a search for lower electronic states. rev-vdW-DF2's also tested for a magnet, and the other methods have spin only where it found one. Free molecules and solids were relaxed in rev-vdW-DF2 too, in cells and meshes of their own, and each method has one cutoff for them and the slab. Atoms count as bonded within 1.22 times the sum of their covalent radii plus 0.1 Å, and hollows of different stacking aren't told apart. Wavenumbers are with the slab held still, so by the reduced mass the stretch of a bond to one of its atoms is too low, by up to about half where that atom is much the lighter.", "search": "The learned potential PET-MAD relaxed 112 starts, which were made by bringing the free molecule down onto the face, so a form that lies behind a barrier isn't among them. It then tried 96 changes to the lowest. Another learned potential relaxed 144 more starts. DFT relaxed 5 of the proposed structures.", "known_errors": ["Against 9 binding energies of H, O and small molecules on Ru, Rh and Ir, derived from measurements, the mean absolute error was 0.33 eV (29% of the mean size) in rev-vdW-DF2, 0.49 (43%) in r²SCAN+rVV10, 0.33 (29%) in optB88-vdW and 0.29 (25%) in RPBE. In rev-vdW-DF2, all of them were too strong. RPBE's error is mostly that of NH₃ and two alkanes, which it binds too weakly or not at all. In rev-vdW-DF2, 7 differences between them of over 0.2 eV (0.61 on average) were 25% off, and 100% had the right sign. So rev-vdW-DF2 missed our pass mark (0.2 eV and 25%, with differences under 50% off and 85% right in sign). Trends between faces are barely tested. No measured case had a halogen, a precursor or a large ligand, or was on Mo or a compound.", "A random 75 early fragments were searched again, about three times as hard and from another seed. In rev-vdW-DF2 that found a state over 0.1 eV lower (3% of a mean formation energy) in 6 of them, by at most 0.8 eV. The larger ones among them had had about 50 to 65 starts on PET-MAD, where later ones have 112."], "adsorption_energy_eV": {"reaction": "SiBr3CH3(g) → SiBr3CH3*", "rev-vdW-DF2": -0.94, "r²SCAN+rVV10": -1.09, "optB88-vdW": -0.95, "RPBE": 0.39, "range": "1.48 eV, 176% of their mean size (0.15 eV without RPBE)", "signs": "differ, but only by RPBE's"}, "formation_energy_eV": {"reaction": "CH4(g) + SiH4(g) + 3 HBr(g) → SiBr3CH3* + 4 H2(g)", "rev-vdW-DF2": -3.19, "r²SCAN+rVV10": -3.44, "optB88-vdW": -3.27, "RPBE": -1.47, "range": "1.97 eV, 69% of their mean size (0.25 eV without RPBE)", "signs": "agree"}, "desorption": {"about": "Whole, by detailed balance with an ideal gas, assuming that every collision sticks with no barrier, on 15 sites a nm². It may react sooner. The adsorbate's atoms vibrate harmonically on a rigid slab, with imaginary modes and those under 50 cm⁻¹ raised to that, which understates the entropy of what is loosely bound.", "°C": [200, 300, 400], "rev-vdW-DF2_zero_point_change_on_adsorbing_eV": -0.01, "free_energy_of_adsorption_at_10_Pa_eV": {"rev-vdW-DF2": [0.33, 0.58, 0.83], "r²SCAN+rVV10": [0.19, 0.44, 0.69], "optB88-vdW": [0.32, 0.57, 0.82]}, "log10_rate_constant_per_s": {"rev-vdW-DF2": [7.2, 8.8, 9.8], "r²SCAN+rVV10": [5.7, 7.5, 8.8], "optB88-vdW": [7.1, 8.7, 9.8], "range": [1.5, 1.3, 1.0]}, "unbound_at_this_structure_or_too_weakly_bound_for_a_rate_in": ["RPBE"]}, "in_rev-vdW-DF2": {"bonded": "Br to 1 W (×3)", "bonds_to_the_slab_Å": {"Br6–W(s)": [2.82], "Br7–W(s)": [2.85], "Br8–W(s)": [2.82]}, "own_bonds_Å": {"C1–H2": 1.1, "C1–H3": 1.1, "C1–H4": 1.1, "C1–Si5": 1.86, "Si5–Br6": 2.28, "Si5–Br7": 2.28, "Si5–Br8": 2.28}, "bader_charge_e": -0.14, "bader_charges_e": {"C1": -0.73, "H2": 0.05, "H3": 0.05, "H4": 0.05, "Si5": 2.34, "Br6": -0.63, "Br7": -0.63, "Br8": -0.63}, "work_function_eV": {"clean": 5.02, "with_it": 3.51}, "d_band_centre_of_the_bonded_atoms_when_clean_eV": 0.0, "largest_move_of_a_slab_atom_Å": 0.05, "wavenumbers_cm-1": "30 34 41 63 68 71 94 101 129 136 140 144 222 372 378 699 754 758 1227 1393 1395 2951 3036 3036", "poses_and_their_eV_above_it_on_the_structures_mesh": [["Br to 1 W (×3)", 0.0], ["Br to 1 W (×2)", 0.02], ["Br to 1 W (×2)", 0.06], ["Br to 2 W; Br to 1 W", 0.08]], "structure_Å": "C1 0.00 0.00 5.58; H2 0.85 -0.60 5.95; H3 0.09 1.03 5.95; H4 -0.94 -0.44 5.95; Si5 -0.01 0.01 3.72; Br6 -0.23 -2.09 2.84; Br7 -1.72 1.21 2.82; Br8 1.89 0.92 2.84; W(s) -0.32 -1.74 0.05; W(s) -1.23 0.87 0.04; W(s) 1.54 0.88 0.05"}, "run_times": ["a search for a fragment's poses with the learned potential PET-MAD (72 atoms): 253 s on 16 vCPUs (AMD EPYC).", "relaxations with a learned potential, and not DFT (72 atoms): 20 s on one shared H100.", "rev-vdW-DF2 relaxation of a slab, 6 runs (64 to 72 atoms): 78 to 852 s each on 16 vCPUs (AMD EPYC, Intel Xeon).", "rev-vdW-DF2 single point on a slab, with a search for lower electronic states, 4 runs (64 to 72 atoms): 122 to 724 s each on 16 vCPUs (AMD EPYC, Intel Xeon).", "r²SCAN+rVV10 single point on a slab, with a search for lower electronic states, 2 runs (64 to 72 atoms): 151 to 767 s each on 16 vCPUs (AMD EPYC, Intel Xeon).", "optB88-vdW single point on a slab, with a search for lower electronic states, 2 runs (64 to 72 atoms): 45 to 104 s each on 16 vCPUs (AMD EPYC, Intel Xeon).", "RPBE single point on a slab, with a search for lower electronic states, 2 runs (64 to 72 atoms): 29 to 63 s each on 16 vCPUs (AMD EPYC, Intel Xeon).", "rev-vdW-DF2 force constants of an adsorbate by finite differences in the DFT code, 2 runs (72 atoms): 614 to 1,500 s each on 16 vCPUs (AMD EPYC, Intel Xeon)."]}